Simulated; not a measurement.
{"property": "formation energy and charge levels of a defect in a 2D semiconductor or insulator", "host": "monolayer MoS₂ (2H) under 2% biaxial tension", "formula": "MoS2", "defect": "F on a site of S", "symbol": "F_S", "series": ["Atoms on a site of S, in monolayer MoS₂ under 2% biaxial tension, with what is put in changing", "F_S in monolayer MoS₂, with the biaxial strain changing"], "method": "Plane-wave PAW DFT in our DFT code, on a free-standing monolayer that repeats only in its plane, with no symmetry and no vibrations. r²SCAN+rVV10 made 73 rough relaxations in a cell of 48 sites at one k-point, from different sites, remade bonds, random moves and net spins, and from the lowest neutral shapes among 120 relaxations in the learned potential PET-MAD and in another. r²SCAN+rVV10 relaxed the lowest few at each charge in the main cell of 108 sites at Γ, and HSE06, which has no dispersion here, relaxed the lowest few of those, and each charge's shape at the next. r²SCAN+rVV10 also tried HSE06's lowest. rev-vdW-DF2 relaxed only r²SCAN+rVV10's lowest, or failing that HSE06's. Each of these three functionals has its own lattice, which is strained and held. Forces were brought under 0.025 eV/Å. The charges from −2 to +2 were tried. The screened hybrid is a single point on HSE06's structure. It is r²SCAN with a share of exact exchange that follows the sheet's calculated screening, from 6% at short range to 100% at long range. Spin–orbit coupling is only in the values that name it, which are single points with any moment along the normal. Each listed charge's lowest state in the main cell was tested by our DFT code's search for lower electronic states. A charged cell is corrected to a lone defect by our own form of the dielectric-slab correction (after Komsa and others, Phys. Rev. X 4, 031044), with r²SCAN+rVV10's static polarisabilities and the far atoms' potentials.", "lab_check_and_known_error": "This kind missed its lab check for levels, sites and ionisation energies, and passed it for the type of doping. The levels were measured by tunnelling in Mo and W dichalcogenides on substrates, while these sheets are free, and are themselves uncertain by 0.1 to 0.35 eV. With spin–orbit shifts added, HSE06's one-electron levels missed 21 measured depths by 0.30 eV on average (14% of the gap, against a mark of 10%), mostly by being shallower, and ordered 87% of clearly different pairs rightly. Its charge transition levels missed 12 by 0.29 eV (15%), the screened hybrid's by 0.27 (14%), and both ordered only 55% rightly. HSE06 had the measured type of doping in 24 of 26 cases, and the site, shape or spin in 10 of 14, some of them measured on thicker crystals, and two hosts' ionisation energies missed by 3% on average. Before doubtful measurements were set aside those were 25 of 29, 10 of 15 and, for three hosts, 6%. No formation energy was checked against a measurement. In r²SCAN+rVV10, and mostly in Mo and W dichalcogenides, a cell about twice as large moved formation energies and levels by 0.02 eV on average (under 1% of the mean energy or gap), though a shallow carrier's can move by 0.2. In that functional VASP repeated 49 formation energies to 0.02 eV on average (0.7% of their mean size), and 99 levels to under 0.01 eV (0.3% of the gap). In 59 cases from across this kind, a search with three times the starts found an HSE06 state that was over 0.1 eV lower (4% of a typical gap) at 10 of 195 charges, by up to 0.85 eV, though at none in a Mo or W dichalcogenide.", "definitions": "A defect counts as named while its guests stay near their sites and no other atom leaves its own by most of a bond. Other defects of the same atoms, such as swaps, weren't searched in full. Charge transition levels are thermodynamic, between the lowest shapes and spins found at each charge, and include the weakly screened energy of charging a sheet in vacuum. Of the band gaps, only the screened hybrid's and G₀W₀'s have that energy too, so a level just beyond another method's edge (a negative depth) can be inside a free sheet's gap. The screened hybrid's depths can be a few tenths of an eV too large, as its gap is mostly wider than G₀W₀'s and lacks spin–orbit coupling. A substrate or a dielectric would narrow the gap, and make donors and acceptors shallower. A carrier spreads over the cell if its mean weight on the outer half of the atoms is over 60% of that on all. A charge that is only such a carrier isn't counted, and a method that doesn't hold a charge has no value for its levels. A defect that is positive at mid-gap acts as a donor, and one that is negative as an acceptor, while a neutral one may still be a deep trap. There two charges are given where a level lies within 0.1 eV, and a neutral defect's spread carrier counts as given up. The screening length is 2π times the in-plane polarisability. One-electron levels are Kohn–Sham eigenvalues above that method's valence band, aligned by the far atoms with no charge correction. They're among the ten bands on either side of the last filled one, less those that spread over the cell. Without spin or spin–orbit coupling each holds two electrons. HSE06's solid reservoirs have r²SCAN+rVV10's cells, which are scaled to its own minimum unless they hold layers, chains or molecules. In a limit that is rich in one of the host's elements, the monolayer sets the other's, and no further compound is considered. A method in which the monolayer is unstable against its elements has no such limits. Heights count from the bent sheet, and nearest atoms are in Å from the defect's middle, with z along the normal. Moments are Hirshfeld's. A small v is a vacancy.", "notes": ["F_S(-1) has another spin within 0.05 eV in HSE06, so its spin is undecided.", "At the charge +2, r²SCAN+rVV10 didn't hold a further hole at the defect.", "At the charge -2, HSE06 didn't hold a further electron at the defect.", "In the screened hybrid the charge -1 is stable over less than 0.15 eV, which is within the method's error."], "host_values": {"lattice_constants_Å": {"HSE06": [3.213], "r²SCAN+rVV10": [3.236], "rev-vdW-DF2": [3.233]}, "bonds_in_HSE06_Å": {"Mo–S": [2.4]}, "band_gap_eV": {"HSE06": 1.75, "screened hybrid": 2.24, "r²SCAN+rVV10": 1.29, "rev-vdW-DF2": 1.31, "r²SCAN+rVV10 with spin–orbit coupling": 1.29}, "valence_band_from_the_vacuum_eV": {"HSE06": -6.28, "screened hybrid": -6.51, "r²SCAN+rVV10": -6.02, "rev-vdW-DF2": -6.06, "r²SCAN+rVV10 with spin–orbit coupling": -6.01}, "static_screening_length_in_r²SCAN+rVV10_Å": 43.9, "formation_energy_eV_per_formula_unit": {"HSE06": -2.88, "r²SCAN+rVV10": -2.74, "rev-vdW-DF2": -2.64}}, "formation_energy_when_neutral_eV": {"from F₂ gas and α-S": {"HSE06": -0.31, "r²SCAN+rVV10": -0.59, "rev-vdW-DF2": -0.34}, "on the two limits": "They are lower bounds, since a guest's own compounds with the host's elements may form first, which can raise them by several eV.", "Mo-rich, with F from F₂ gas": {"HSE06": -1.75, "r²SCAN+rVV10": -1.96, "rev-vdW-DF2": -1.66}, "S-rich, with F from F₂ gas": {"HSE06": -0.31, "r²SCAN+rVV10": -0.59, "rev-vdW-DF2": -0.34}}, "charge_with_the_Fermi_level_at_mid_gap": {"HSE06": "+1 or 0", "screened hybrid": "+1 or 0", "r²SCAN+rVV10": "+1 or 0", "rev-vdW-DF2": "+1 or 0"}, "charges_stable_within_the_gap": {"HSE06": [1, 0], "screened hybrid": [1, 0, -1]}, "charge_transition_levels": [{"transition": "(+1/0)", "from_the_vacuum_eV": {"HSE06": -5.47, "screened hybrid": -5.4, "r²SCAN+rVV10": -5.41, "rev-vdW-DF2": -5.38, "r²SCAN+rVV10 with spin–orbit coupling": -5.41}, "above_the_valence_band_eV": {"HSE06": 0.81, "screened hybrid": 1.11, "r²SCAN+rVV10": 0.6, "rev-vdW-DF2": 0.68, "r²SCAN+rVV10 with spin–orbit coupling": 0.6}, "below_the_conduction_band_eV": {"HSE06": 0.94, "screened hybrid": 1.13, "r²SCAN+rVV10": 0.69, "rev-vdW-DF2": 0.63, "r²SCAN+rVV10 with spin–orbit coupling": 0.69}}, {"transition": "(0/-1)", "from_the_vacuum_eV": {"HSE06": -4.35, "screened hybrid": -4.32}, "above_the_valence_band_eV": {"HSE06": 1.92, "screened hybrid": 2.19}, "below_the_conduction_band_eV": {"HSE06": -0.17, "screened hybrid": 0.05}}], "agreement_of_the_methods": "HSE06, r²SCAN+rVV10 and rev-vdW-DF2 agree on the sign of the formation energy from the elements, and span 0.28 eV, or 47% of the largest. HSE06, screened hybrid, r²SCAN+rVV10 and rev-vdW-DF2 agree on its charge at mid-gap, though a level lies close to there. From the vacuum, the 4 functionals' (+1/0) levels span 0.09 eV, or 5% of HSE06's gap. From the vacuum, the 2 functionals' (0/-1) levels span 0.03 eV, or 2% of HSE06's gap.", "states": [{"charge": 1, "method": "HSE06", "net_spin_μB": 0, "structure": "One F lies 0.33 Å inwards from a site of S, with 3 Mo at 2.21 Å.", "Bader_charges_e": ["F -0.73"], "one_electron_levels_in_the_gap_eV": {"HSE06": [], "r²SCAN+rVV10 with spin–orbit coupling": ["1.13 (×2): empty"]}, "charge_correction_eV": 0.72, "nearest_atoms": ["F 0.00 0.00 1.18", "Mo 1.60 0.92 -0.04", "Mo 0.00 -1.85 -0.04", "Mo -1.60 0.92 -0.04", "S 0.00 0.00 -1.57", "S 1.58 -2.76 1.51", "S 3.18 0.01 1.51", "S 1.59 2.75 1.51", "S -3.18 0.01 1.50", "S -1.59 -2.76 1.51", "S -1.60 2.75 1.50"]}, {"charge": 0, "method": "HSE06", "net_spin_μB": 1, "structure": "One F lies 0.21 Å inwards and 0.33 Å sideways from a site of S, with 2 Mo at 2.14 Å. From it, that site's other neighbours are 1 Mo at 2.72 Å.", "largest_moments_μB": ["Mo 0.83"], "Bader_charges_e": ["F -0.74"], "one_electron_levels_in_the_gap_eV": {"HSE06": ["0.36: up, filled, 65% on Mo, 29% on S, 7% on F"], "r²SCAN+rVV10 with spin–orbit coupling": ["0.55: filled"]}, "nearest_atoms": ["F 0.00 0.00 1.30", "Mo -0.26 -1.68 0.00", "Mo 1.33 1.06 0.00", "Mo -1.99 1.15 -0.16", "S -0.30 0.17 -1.52", "S 1.33 -2.62 1.52", "S 2.93 0.16 1.52", "S 1.30 2.91 1.53", "S -1.87 -2.58 1.53", "S -1.90 2.91 1.46", "S -3.47 0.19 1.46", "Mo 2.92 -1.69 -0.02"]}, {"charge": -1, "method": "HSE06", "net_spin_μB": 2, "structure": "One F lies 0.26 Å inwards and 0.37 Å sideways from a site of S, with 2 Mo at 2.17 Å. From it, that site's other neighbours are 1 Mo at 2.72 Å.", "largest_moments_μB": ["Mo 0.86", "Mo 0.57", "Mo 0.56", "Mo -0.24", "F 0.08", "Mo -0.07", "Mo -0.07"], "Bader_charges_e": ["F -0.75"], "one_electron_levels_in_the_gap_eV": {"HSE06": ["0.50: up, filled, 66% on Mo, 27% on S, 7% on F", "1.14: up, filled, 73% on Mo, 24% on S", "0.11: down, filled, 61% on Mo, 39% on S"]}, "charge_correction_eV": 0.72, "nearest_atoms": ["F 0.00 0.00 1.25", "Mo 0.34 -1.72 -0.01", "Mo -1.32 1.16 -0.01", "Mo 2.01 1.17 -0.16", "S 0.31 0.18 -1.52", "S -1.29 -2.61 1.51", "S -2.90 0.19 1.51", "S 3.49 0.21 1.47", "S 1.92 2.93 1.47", "S -1.27 2.98 1.53", "S 1.94 -2.59 1.53", "Mo -2.92 -1.68 -0.01"], "next_states_found": [{"higher_by_eV": {"HSE06": 0.02}, "net_spin_μB": 2, "structure": "One F lies 0.12 Å inwards and 0.34 Å sideways from a site of S, with 1 Mo at 2.05 Å. From it, that site's other neighbours are 2 Mo at 2.60 and 2.62 Å."}, {"higher_by_eV": {"HSE06": 0.03}, "net_spin_μB": 0, "structure": "One F lies 0.25 Å inwards and 0.37 Å sideways from a site of S, with 2 Mo at 2.16 Å. From it, that site's other neighbours are 1 Mo at 2.73 Å. Its moments are opposed (a broken-symmetry state), so this isn't a true gap between multiplets."}]}], "run_times": ["r²SCAN+rVV10 single point in our DFT code (48 atoms): 21 s on 4 vCPUs (Intel Xeon).", "r²SCAN+rVV10 rough relaxations of the search, up to eight in turn, in our DFT code, 19 runs (48 atoms): 44 to 2,450 s each on 4 vCPUs (AMD EPYC 9755).", "relaxations with a learned potential, and not DFT (48 atoms): 8 s on one shared H100.", "relaxations with the learned potential PET-MAD, and not DFT (48 atoms): 91 s on 16 vCPUs (Intel Xeon).", "r²SCAN+rVV10 single point in our DFT code, 4 runs (108 atoms): 31 to 121 s each on 16 vCPUs (AMD EPYC, AMD EPYC 9755, Intel Xeon).", "r²SCAN+rVV10 relaxation in our DFT code, 10 runs (108 atoms): 77 to 531 s each on 16 vCPUs (AMD EPYC 9755, Intel Xeon 6975P-C, Intel Xeon Platinum 8259CL).", "HSE06 single point in our DFT code (108 atoms): 224 s on 16 vCPUs (Intel Xeon).", "HSE06 relaxation in our DFT code, 9 runs (108 atoms): 14 to 46 s each on one H100.", "HSE06 search for a lower electronic state in our DFT code, 4 runs (108 atoms): 41 to 52 s each on one H100.", "r²SCAN+rVV10 search for a lower electronic state in our DFT code, 2 runs (108 atoms): 383 to 457 s each on 16 vCPUs (AMD EPYC 9755, Intel Xeon 6975P-C).", "screened hybrid single point in our DFT code (108 atoms): 23 s on one H100.", "screened hybrid single point with a search for a lower electronic state in our DFT code, 3 runs (108 atoms): 39 to 113 s each on one H100.", "rev-vdW-DF2 single point in our DFT code (108 atoms): 35 s on 16 vCPUs (AMD EPYC).", "rev-vdW-DF2 relaxation with a search for a lower electronic state in our DFT code, 3 runs (108 atoms): 105 to 335 s each on 16 vCPUs (AMD EPYC 9755, Intel Xeon 6975P-C).", "r²SCAN+rVV10 spin–orbit single point in our DFT code (108 atoms): 21 s on one H100.", "r²SCAN+rVV10 spin–orbit single point with a search for a lower electronic state in our DFT code, 2 runs (108 atoms): 18 to 37 s each on one H100."]}